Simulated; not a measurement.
{"formula": "Li2IrO3", "space_group": "C2/m", "property": "a first look at the mean thermal expansion and, from orthorhombic up, each axis's", "method": {"name": "quasi-harmonic phonons in a learned potential, starting from the crystal as relaxed in r²SCAN", "program": "the learned potential PET-OMat", "settings": {"potential": "PET-OMat"}, "run_in": "PET-OMat", "in_general": "The potential, not DFT, relaxes the crystal, whose phonons are calculated with it pulled and pushed. Grüneisen's relation gives the expansion, at the volume of 0 K. A potential's phonons can change erratically with strain. Which axis expands most is often wrong. The potential gives the forces and stresses. Our own scripts relax the crystal and take its compliance and force constants by finite differences, phonopy interpolates those, and the scripts sum over the modes."}, "values": {"mean_linear_thermal_expansion_at_300_K_by_a_learned_potential_in_10⁻⁶/K": null, "mean_linear_thermal_expansion_from_300_to_1000_K_by_a_learned_potential_in_10⁻⁶/K": null, "mean_Grüneisen_parameter_at_300_K_by_a_learned_potential": null, "thermal_pressure_coefficient_at_300_K_by_a_learned_potential_in_MPa/K": null, "Reuss_bulk_modulus_at_300_K_by_a_learned_potential_in_GPa": null, "heat_capacity_at_constant_pressure_at_300_K_by_a_learned_potential_in_J/(K·mol_of_atoms)": null, "thermal_expansion_along_a_at_300_K_by_a_learned_potential_in_10⁻⁶/K": null, "thermal_expansion_along_b_at_300_K_by_a_learned_potential_in_10⁻⁶/K": null, "thermal_expansion_along_c_at_300_K_by_a_learned_potential_in_10⁻⁶/K": null}, "structure": {"cell": {"a": 5.051, "b": 8.872, "c": 5.097, "beta": 108.97}, "sites": [["Li", "2a", 0, 0, 0], ["Li", "2d", 0, 0.5, 0.5], ["Li", "4g", 0, 0.3426, 0], ["Ir", "4h", 0, 0.17, 0.5], ["O", "4i", 0.2334, 0, 0.7318], ["O", "8j", 0.25, 0.1702, 0.2613]], "relaxed_in": "r²SCAN", "starting_structure": "a calculated one from the Open Quantum Materials Database"}, "notes_on_the_results": {"notes": ["Thermal expansion, quasi-harmonic to first order, in the learned potential PET-OMat, which learned PBE. The potential itself relaxed the crystal, to 9.45 Å³ per atom, and every value here is for that structure, which DFT didn't relax. The expansion isn't settled, since some modes change so steeply with strain that the approximation fails by 300 K, as it does near a soft mode or in a very anharmonic crystal. Taken at face value it gives a mean linear coefficient of 12.5 × 10⁻⁶/K. The numbers that follow may be far off, and aren't counted as results. The phonons are on a dense mesh, with the crystal pulled and pushed a little. This tool gives the axes only where the symmetry is clearly orthorhombic or higher. It leaves out electrons, spins, defects, melting and other changes of phase, and any anharmonicity beyond the modes' shift with strain. PET-OMat takes no spins as input, and learned mostly from parallel ones.", "At 300 K the mean linear coefficient is 12.5 × 10⁻⁶/K. The mean coefficient is 2.4 at 100 K, 9.6 at 200 K, 13.8 at 400 K, 14.5 at 500 K, 15.2 at 700 K, 15.5 at 1000 K and 15.6 at 1300 K, and averages 14.8 from 300 to 1000 K. The modes and the stiffness are kept as at 0 K, so a real crystal's coefficient usually rises further when hot.", "At 300 K the coefficient is the mean Grüneisen parameter, 0.99, times the heat capacity, 3.51 J/(K cm³), over three times the bulk modulus, 92.8 GPa by Reuss's bound, all at the volume that zero-point motion gives at 0 K. The first two multiply to the thermal pressure coefficient, by which the pressure rises at fixed volume: 3.49 MPa/K.", "The lowest third of the modes, at 146 cm⁻¹ on average and with 41% of their kinetic energy on Ir, have a Grüneisen parameter of 0.48, and add 2.4 × 10⁻⁶/K to the mean coefficient. For the middle third (307 cm⁻¹, 55% on Li) those are 1.80 and 7.8, and for the highest (492 cm⁻¹, 88% on O) 0.71 and 2.4.", "Modes with a negative Grüneisen parameter, which stiffen as the crystal swells, take 6.1 × 10⁻⁶/K from the mean coefficient, which is 33% of what the rest adds. They lie at 83 cm⁻¹ on average, with 76% of their kinetic energy on Ir.", "Zero-point motion changes the static crystal's volume by +1.24%, and warming to 300 K by a further +0.52%. That takes the bulk modulus from the static crystal's 95.1 GPa to 91.8. The heat capacity at 300 K is 20.2 J/(K·mol of atoms) at constant volume, and 20.4 at constant pressure."]}, "run_times": {"this_calculation": ["The learned potential PET-OMat, relaxation (12 atoms): 13 s on 4 vCPUs (AMD EPYC).", "The learned potential PET-OMat, relaxation, and quasi-harmonic phonons in supercells (12-atom unit cell): 64 s on 4 vCPUs (AMD EPYC).", "Together these used 5.1 vCPU-minutes."]}}